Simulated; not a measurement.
{"material": "amorphous SiO₂/largely crystalline HfO₂ with an oxide layer of Sm", "family": "dipole layers between amorphous silica and largely crystalline hafnia", "design": {"dopant": "Sm", "codopant": null, "share": 50}, "added_cations_1e14_per_cm2": {"Sm": 7.26}, "method": "Learned potentials made this structure. NEP89 quenched the two films, and PET-MAD relaxed them, and then, with every mass set to 25 u, melted the middle of the stack at 5000 K, held it at 3200 K for 4.5 ps, cooled it to 1400 K in 9 ps and then to 100 K, and relaxed it. r²SCAN in our DFT code at 500 eV (PAW, Γ point, dipole correction) then relaxed it for up to 12 steps, towards 0.12 eV/Å. Atoms tagged 0 stayed where the potentials put them, and those tagged 2 moved as one body. The undoped stacks' and crystalline oxides' values were calculated beforehand in our DFT code, with the same PAW files. A threshold shift is the vacuum step of a blank, which is the same stack with a layer of HfO₂, less this stack's. The learned potential is poor for open 4f shells, so it melted Y in place of Sm, and only the DFT relaxation tells the two apart. There Sm is trivalent, with its 4f electrons held in the core, so their levels are left out of the gap.", "check_against_measurements": "This method missed its check: for six elements, differences between mean shifts were 0.32 V off, where 0.25 was allowed and predicting no change gives 0.44. That supports a large change's direction, and not its size. The other quantities are unchecked. No measured shift was compared for Sm.", "limits": "There is no silicon channel, gate metal or fixed charge, and the layer was put at the interface by hand. The potentials have no explicit long-range electrostatics. PET-MAD's energies favour large dipoles more than r²SCAN's do, so it probably exaggerates differences between layers. The slab's free faces can set its gap. The melt's height is fixed by an assumed volume for each oxide, which the added thickness mostly repeats.", "note": "This is one small glass. Its step scatters from glass to glass by 0.6 to 1.2 V, depending on the layer, so only the mean of many is a prediction. A state's shares are as our DFT code divides it among the atoms, and another division would give other shares.", "caution": "Some of these results are doubtful; see the notes after them.", "zero_of_the_shifts": "The blank only adds HfO₂ to HfO₂, which should shift nothing, yet its vacuum step lies 0.26 ± 0.05 V from that of the stack with no layer, for an unknown cause. So the zero of these shifts is unsure by about that much, and those from the blank were mostly more negative than the measured ones.", "threshold_shift_of_all_cells_V": {"mean": -0.612, "standard_error": 0.08, "cells": 127, "mean_from_the_stack_with_no_layer": -0.344}, "r2SCAN": {"vacuum_step_hafnia_less_silica_eV": -0.118, "slab_gap_eV": 4.046, "highest_filled_state_shares": {"Si": 0.02, "O": 0.93, "Hf": 0.04, "Sm": 0.01}, "lowest_empty_state_shares": {"Si": 0.19, "O": 0.68, "Hf": 0.01, "Sm": 0.12}, "threshold_shift_V": -1.362, "largest_force_left_eV_per_angstrom": 0.279, "dopants": {"Sm": {"effective_coordination_number": 5.05, "oxygen_bond_angstrom": 2.31, "share_of_its_oxygens_on_Si": 0.33, "share_of_its_oxygens_on_Hf": 0.59}}, "Si_O_Si_bridges": 44, "oxygens_on_one_Si": 8, "O_O_bonds": 0}, "structure_from_the_learned_potentials": {"cell_angstrom": [10.5, 10.5, 29.0], "elements": "Si O Si O O O O O O Si O O Si O O O Si O O O Si O O O Si O O O O O Si O Si Si Si Si Si Si O O O O O Si Si O O O Si O O Si O Si Si O O Si O Si O O O O Si O O O O O Si O O Hf O O O O O O O O Hf Hf O Hf O O Hf O O O O O O O O O Hf Hf Hf Hf Hf Hf Hf O Hf O O O O O Hf Hf Hf Hf O O O Hf O O O Hf O O O Hf O O O O O Hf Hf O O O O Hf O Hf O O O O Sm O Sm O Sm Sm O Sm O O O O Sm O Sm Sm O O", "tags": "00101001100001000111111100000101000011100011011011010110011001000110111021122122111211212121211222121211122111121121221122221122221212211212122111111111111111111111", "positions_angstrom": [[4.132, 8.754, 5.773], [2.688, 8.373, 5.071], [9.214, 0.104, 12.478], [7.721, 10.191, 6.134], [8.87, 9.066, 12.006], [3.812, 10.216, 6.381], [1.936, 1.716, 5.891], [5.007, 4.125, 10.707], [3.954, 8.414, 12.377], [5.612, 3.394, 6.485], [0.353, 2.418, 7.981], [10.269, 0.332, 6.487], [8.254, 7.881, 8.308], [9.629, 2.869, 10.145], [8.756, 3.938, 7.743], [3.432, 5.638, 8.191], [9.342, 2.672, 8.574], [2.624, 0.259, 10.574], [1.124, 8.696, 11.007], [4.774, 1.722, 9.952], [3.584, 7.033, 11.662], [8.62, 5.258, 14.464], [7.185, 2.963, 10.288], [1.19, 6.369, 9.624], [0.407, 1.832, 6.443], [3.043, 1.366, 8.161], [9.001, 9.326, 8.291], [4.945, 4.82, 6.061], [0.233, 7.231, 5.392], [9.968, 6.671, 11.52], [9.237, 6.753, 5.831], [3.491, 7.402, 10.05], [8.638, 3.799, 6.116], [2.546, 6.866, 8.816], [3.883, 5.871, 6.636], [1.753, 7.31, 5.918], [0.923, 7.118, 11.048], [5.094, 4.407, 12.317], [2.195, 10.086, 13.12], [9.83, 2.774, 5.615], [2.514, 5.866, 5.741], [5.71, 3.415, 8.089], [9.198, 3.395, 12.459], [1.55, 10.139, 11.598], [7.04, 8.724, 5.915], [4.304, 3.443, 13.353], [0.192, 0.483, 11.788], [8.46, 1.379, 8.097], [5.672, 3.052, 9.698], [8.18, 1.06, 11.651], [4.424, 7.41, 6.661], [8.572, 7.576, 11.443], [5.634, 8.903, 5.111], [7.298, 5.748, 13.624], [8.41, 2.614, 11.301], [9.16, 6.843, 7.454], [8.917, 5.226, 5.403], [3.144, 1.594, 9.767], [8.083, 7.517, 9.876], [3.354, 1.25, 6.592], [6.888, 8.104, 7.436], [2.045, 6.453, 12.03], [7.098, 3.296, 5.819], [4.581, 2.198, 6.08], [8.854, 0.055, 7.246], [2.304, 2.792, 10.445], [4.518, 0.169, 13.912], [1.863, 7.658, 7.538], [6.623, 4.431, 12.871], [7.592, 6.76, 12.362], [3.639, 9.341, 13.666], [8.114, 7.74, 5.168], [9.104, 1.58, 23.875], [6.616, 1.645, 18.553], [8.051, 5.116, 20.289], [6.295, 1.578, 23.925], [9.105, 5.082, 23.872], [7.999, 8.654, 20.195], [1.365, 3.329, 22.113], [3.86, 8.579, 23.876], [0.222, 1.738, 16.284], [10.481, 4.897, 19.374], [1.48, 8.576, 18.613], [10.399, 10.327, 23.502], [5.206, 5.03, 20.064], [3.845, 3.334, 19.807], [3.855, 1.585, 23.871], [5.529, 6.818, 18.344], [7.732, 1.58, 22.402], [5.174, 8.595, 20.044], [3.896, 6.828, 21.916], [0.21, 10.097, 17.985], [9.111, 8.581, 23.875], [5.214, 1.649, 20.077], [2.843, 7.046, 18.175], [3.852, 5.083, 23.876], [6.294, 5.078, 23.926], [3.89, 3.336, 21.916], [6.633, 5.032, 18.6], [5.149, 6.829, 23.502], [6.609, 8.603, 18.575], [2.484, 5.08, 22.4], [9.319, 3.329, 19.819], [9.485, 6.713, 19.727], [4.087, 6.786, 19.828], [6.615, 3.33, 22.112], [10.402, 6.829, 23.497], [3.379, 5.093, 16.469], [8.036, 10.376, 18.158], [8.038, 1.494, 20.258], [10.486, 1.726, 19.323], [9.141, 3.328, 21.918], [1.74, 5.217, 17.684], [1.432, 1.458, 17.851], [7.732, 5.08, 22.401], [4.052, 10.417, 19.85], [9.144, 10.328, 21.918], [1.046, 5.08, 23.923], [8.086, 6.771, 18.257], [9.351, 10.308, 19.716], [1.045, 1.578, 23.929], [6.301, 8.581, 23.927], [6.618, 10.328, 22.11], [5.144, 3.33, 23.5], [0.342, 4.844, 16.267], [2.792, 10.303, 18.093], [6.62, 6.831, 22.115], [5.152, 10.328, 23.5], [1.368, 10.33, 22.113], [3.895, 10.326, 21.919], [0.012, 8.54, 20.02], [9.145, 6.831, 21.915], [2.291, 3.282, 18.276], [2.487, 8.581, 22.402], [2.481, 1.58, 22.402], [2.699, 1.539, 20.251], [2.713, 5.13, 20.195], [1.371, 6.831, 22.108], [3.312, 1.758, 15.945], [10.395, 3.328, 23.502], [0.316, 6.972, 17.999], [7.737, 8.58, 22.403], [1.052, 8.578, 23.925], [2.672, 8.638, 20.27], [6.37, 5.023, 16.624], [5.479, 10.388, 18.382], [4.924, 3.462, 16.108], [9.222, 0.506, 14.019], [9.241, 10.36, 16.159], [9.515, 8.405, 15.684], [4.761, 10.436, 16.242], [0.792, 3.825, 11.512], [6.245, 1.596, 16.502], [9.208, 6.493, 16.3], [7.933, 3.324, 18.371], [4.524, 5.928, 12.28], [3.613, 8.577, 15.079], [6.214, 6.515, 14.484], [10.027, 3.358, 14.779], [5.253, 3.311, 18.271], [2.943, 1.844, 13.864], [4.918, 6.855, 16.109], [6.12, 8.68, 16.599], [1.219, 3.174, 13.462]]}, "structure_after_r2SCAN": {"cell_angstrom": [10.5, 10.5, 29.0], "elements": "Si O Si O O O O O O Si O O Si O O O Si O O O Si O O O Si O O O O O Si O Si Si Si Si Si Si O O O O O Si Si O O O Si O O Si O Si Si O O Si O Si O O O O Si O O O O O Si O O Hf O O O O O O O O Hf Hf O Hf O O Hf O O O O O O O O O Hf Hf Hf Hf Hf Hf Hf O Hf O O O O O Hf Hf Hf Hf O O O Hf O O O Hf O O O Hf O O O O O Hf Hf O O O O Hf O Hf O O O O Sm O Sm O Sm Sm O Sm O O O O Sm O Sm Sm O O", "tags": "00101001100001000111111100000101000011100011011011010110011001000110111021122122111211212121211222121211122111121121221122221122221212211212122111111111111111111111", "positions_angstrom": [[4.132, 8.754, 5.773], [2.688, 8.373, 5.071], [9.114, 0.248, 12.332], [7.721, 10.191, 6.134], [8.77, 9.178, 11.976], [3.812, 10.216, 6.381], [1.936, 1.716, 5.891], [4.861, 4.199, 10.596], [4.085, 8.676, 12.237], [5.612, 3.394, 6.485], [0.353, 2.418, 7.981], [10.269, 0.332, 6.487], [8.254, 7.881, 8.308], [9.57, 2.887, 10.124], [8.756, 3.938, 7.743], [3.432, 5.638, 8.191], [9.342, 2.672, 8.574], [2.561, 0.35, 10.521], [0.938, 8.874, 10.679], [4.742, 1.76, 9.964], [3.577, 7.31, 11.584], [8.429, 5.411, 14.278], [7.116, 3.119, 10.238], [1.237, 6.348, 9.716], [0.407, 1.832, 6.443], [3.043, 1.366, 8.161], [9.001, 9.326, 8.291], [4.945, 4.82, 6.061], [0.233, 7.231, 5.392], [9.955, 6.824, 11.518], [9.237, 6.753, 5.831], [3.466, 7.578, 9.952], [8.638, 3.799, 6.116], [2.546, 6.866, 8.816], [3.883, 5.871, 6.636], [1.753, 7.31, 5.918], [0.889, 7.322, 11.014], [4.888, 4.522, 12.197], [1.985, 10.05, 12.957], [9.83, 2.774, 5.615], [2.514, 5.866, 5.741], [5.71, 3.415, 8.089], [9.042, 3.56, 12.359], [1.407, 10.238, 11.433], [7.04, 8.724, 5.915], [4.039, 3.642, 13.245], [0.072, 0.612, 11.614], [8.46, 1.379, 8.097], [5.603, 3.101, 9.684], [8.044, 1.153, 11.507], [4.424, 7.41, 6.661], [8.524, 7.675, 11.427], [5.634, 8.903, 5.111], [7.09, 5.81, 13.456], [8.302, 2.716, 11.24], [9.16, 6.843, 7.454], [8.917, 5.226, 5.403], [3.115, 1.673, 9.752], [8.076, 7.535, 9.859], [3.354, 1.25, 6.592], [6.888, 8.104, 7.436], [2.034, 6.94, 12.076], [7.098, 3.296, 5.819], [4.581, 2.198, 6.08], [8.854, 0.055, 7.246], [2.266, 2.9, 10.342], [4.252, 0.528, 13.644], [1.863, 7.658, 7.538], [6.433, 4.455, 12.751], [7.476, 6.848, 12.252], [3.534, 9.6, 13.457], [8.114, 7.74, 5.168], [9.172, 1.882, 23.568], [6.738, 1.97, 18.277], [8.135, 5.404, 19.993], [6.363, 1.88, 23.618], [9.173, 5.384, 23.565], [8.105, 8.962, 19.933], [1.433, 3.631, 21.806], [3.928, 8.881, 23.569], [0.639, 1.868, 15.804], [10.571, 5.205, 19.127], [1.592, 8.848, 18.331], [10.467, 10.629, 23.194], [5.262, 5.308, 19.816], [3.942, 3.631, 19.489], [3.923, 1.887, 23.564], [5.642, 7.105, 18.147], [7.801, 1.882, 22.095], [5.275, 8.901, 19.776], [3.964, 7.13, 21.609], [0.404, 10.409, 17.718], [9.179, 8.883, 23.568], [5.303, 1.968, 19.78], [2.973, 7.35, 17.834], [3.92, 5.384, 23.569], [6.362, 5.38, 23.619], [3.958, 3.638, 21.609], [6.725, 5.317, 18.388], [5.217, 7.131, 23.195], [6.746, 8.891, 18.342], [2.552, 5.382, 22.093], [9.441, 3.612, 19.519], [9.585, 7.034, 19.478], [4.16, 7.089, 19.549], [6.683, 3.632, 21.805], [10.47, 7.131, 23.19], [3.401, 5.283, 16.261], [8.189, 10.647, 17.905], [8.127, 1.813, 19.952], [10.565, 2.028, 18.965], [9.209, 3.63, 21.611], [1.773, 5.478, 17.496], [1.722, 1.697, 17.556], [7.8, 5.382, 22.094], [4.186, 10.704, 19.56], [9.212, 10.63, 21.611], [1.114, 5.382, 23.616], [8.178, 7.128, 18.048], [9.496, 10.644, 19.442], [1.113, 1.88, 23.622], [6.37, 8.883, 23.62], [6.687, 10.63, 21.802], [5.213, 3.632, 23.192], [0.317, 5.013, 16.111], [2.983, 10.493, 17.804], [6.688, 7.133, 21.808], [5.22, 10.63, 23.193], [1.436, 10.632, 21.806], [3.963, 10.628, 21.612], [0.113, 8.859, 19.736], [9.213, 7.133, 21.608], [2.325, 3.574, 18.069], [2.556, 8.882, 22.095], [2.549, 1.882, 22.095], [2.783, 1.794, 19.897], [2.771, 5.462, 19.842], [1.439, 7.133, 21.8], [3.38, 2.037, 16.032], [10.463, 3.63, 23.195], [0.415, 7.25, 17.755], [7.805, 8.882, 22.096], [1.12, 8.88, 23.618], [2.771, 8.896, 19.975], [6.566, 5.387, 16.415], [5.655, 10.699, 18.128], [5.12, 3.819, 15.683], [9.173, 0.825, 13.818], [9.405, 10.534, 15.912], [9.738, 8.588, 15.288], [4.946, 10.712, 15.952], [0.71, 4.12, 11.284], [6.451, 1.923, 16.194], [9.196, 6.704, 16.05], [8.082, 3.629, 18.044], [4.408, 6.069, 12.045], [3.602, 8.88, 14.886], [5.856, 6.461, 14.206], [9.815, 3.517, 14.632], [5.389, 3.624, 17.979], [2.517, 2.073, 14.026], [4.801, 7.16, 15.984], [6.332, 8.926, 16.341], [1.073, 3.649, 13.318]]}, "notes_on_the_results": {"known_limit": "Where our DFT code holds a lanthanide's 4f shell in the core, it uses pslibrary's PAW files with an added f projector. That projector was set by agreement with VASP, so a repeat in VASP isn't wholly independent. "}, "run_times": ["melt and quench of 2 cells with the learned potential PET-MAD, 64 runs (164 atoms): 2,172 to 5,386 s each on 4 vCPUs (AMD EPYC, Intel Xeon).", "r²SCAN relaxation in our DFT code, 128 runs (164 atoms): 154 to 1,190 s each on 16 vCPUs (AMD EPYC, Intel Xeon).", "HSE06 single point in our DFT code, 4 runs (164 atoms): 457 to 624 s each on 16 vCPUs (AMD EPYC)."]}